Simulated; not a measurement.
{"formula": "Sc2NpO6", "space_group": "P4_2/mnm", "property": "magnetic ground state among collinear orders", "method": {"name": "r²SCAN", "program": "dft", "known_error": "On compounds of Ce, Yb and the actinides in our tests, it told rightly whether a magnet has a net moment or is an antiferromagnet in 29 of 41, and gave moments to 30 of 43 that have no magnetic order."}, "notes": ["The moments are spins alone, and a site's is that within a sphere whose radius is about 0.4 of its atom's shortest bond.", "A label such as O1 counts that element's sites, in the structure's order.", "The values with spin–orbit coupling rest on a further run, with no atom moved and the spins started along c. All the others leave it out. A small change in an actinide's spin doesn't show that the coupling matters little.", "A partly filled 5f shell has several states in r²SCAN, and a calculation can end in one that is up to 0.1 eV per atom above the lowest, with another gap and another ranking of the magnetic orders.", "The moments on neptunium are the spins alone, without the orbital moment, which opposes the spin and is usually as large or larger. The real moments on neptunium, and their order, may be quite different, or they may vanish.", "r²SCAN puts the filled 5f levels of neptunium too high and the empty ones too low, so the real gap may be much wider than r²SCAN's, as it was by 1.5 to 2 eV in our tests of three dioxides.", "With spin–orbit coupling a gap in r²SCAN is usually too narrow, so it needn't be nearer the real one than the gap without."], "caution": "Some of these results are doubtful; see the notes after them.", "values": {"magnetic_order": "antiferromagnetic", "kind_of_order_is_decided_in_this_method": true, "net_moment_μB_per_formula_unit": 0.0, "site_moments_μB": {"Np": [1.02, -1.02], "O1": [0.03, -0.03], "O2": [0.04, -0.04]}, "with_spin_orbit": {"sizes_of_spin_moments_μB": {"Np": 0.95}}, "without_it_on_the_same_k_points": {"sizes_of_spin_moments_μB": {"Np": 1.02}}, "list_of_orders": [{"order": "the ground state's order (spins opposed in half of the Np–Np pairs at 4.85 Å and half at 5.96 Å)", "energy_meV_per_magnetic_atom": -0.5}, {"order": "spins opposed in all of the Np–Np pairs at 4.85 Å and half at 5.96 Å", "energy_meV_per_magnetic_atom": 0.0}, {"order": "parallel spins", "energy_meV_per_magnetic_atom": 0}, {"order": "spins opposed in none of the Np–Np pairs at 4.85 Å and half at 5.96 Å", "energy_meV_per_magnetic_atom": 0.2}]}, "structure": {"cell": {"a": 4.852, "c": 9.748}, "sites": [["Sc", "4e", 0, 0, 0.3352], ["Np", "2a", 0, 0, 0], ["O", "4f", 0.3034, 0.3034, 0], ["O", "8j", 0.3092, 0.3092, 0.337]], "relaxed_in": "r²SCAN", "starting_structure": "a calculated one from the Alexandria database"}, "ground_state": {"method": "r²SCAN", "program": "dft", "energy_above_hull_meV_per_atom": 0}, "notes_on_the_results": {"notes": ["By their coarse meshes of k-points, the list's energies can be several meV off.", "Spins are opposed in half of the Np–Np pairs at 4.85 Å and in half at 5.96 Å. The spins form (100) layers 2.4 Å apart, two up and two down.", "This is the lowest state found from six collinear starts. The list's distances and energies, per Np, are from rougher runs with fewer k-points, on the structure relaxed from parallel spins. With the full k-points, and relaxed only where that promised a gain, this state lies 0.5 meV per Np below parallel spins. Relaxing this order promised next to no gain, so its structure is the one to which the parallel start relaxed. The list leaves out further states, from +0.5 up.", "The ground state's band edges weren't searched for again with spin–orbit coupling, so its gap with that may be too wide."]}}